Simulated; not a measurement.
{"formula": "NaB(OH)4", "space_group": "P2_12_12_1", "property": "relaxed structure and formation energy", "method": {"name": "r²SCAN", "program": "dft", "known_error": "On oxides and halides in our tests, it missed measured formation enthalpies by 0.07 eV per atom and volumes by 1% on average. Its competing phases and elements may have used one too. Put on one zero, their energies agreed within 0.13 meV per atom in nine of ten, but about one magnetic run in fifty ended in another state."}, "notes": ["A learned potential took the relaxation's first steps, and DFT finished it. No distortion of lower symmetry was looked for, except any that an order of spins or orbitals brings, so the crystal may be unstable against one.", "The hull is built from a list of measured and predicted phases of these elements, in the same method. Most of those were relaxed by a learned potential and then loosely by DFT, which in a few left the potential's cell as it was.", "The formation energy leaves out zero-point energy, which matters with so much hydrogen.", "A label such as H1 counts that element's sites, in the structure's order.", "The formation energy is relative to bcc Na, H₂ molecules, α-rhombohedral B and O₂ molecules.", "The gap in r²SCAN is typically 20 to 30% too narrow, by our tests."], "structure": {"cell": {"a": 5.328, "b": 6.484, "c": 9.432}, "sites": [["Na", "4a", 0.0433, 0.2206, 0.2286], ["H", "4a", 0.0053, 0.7311, 0.7836], ["H", "4a", 0.1578, 0.2174, 0.9377], ["H", "4a", 0.1799, 0.8985, 1.0018], ["H", "4a", 0.2166, 0.445, 0.5932], ["B", "4a", 0.0234, 0.5092, 0.9399], ["O", "4a", 0.1025, 0.7009, 0.8699], ["O", "4a", 0.1089, 0.5157, 0.0893], ["O", "4a", 0.1341, 0.3279, 0.8681], ["O", "4a", 0.2467, 0.0108, 0.0599]], "relaxed_in": "r²SCAN", "before_relaxation": {"source": "a calculated one from the Open Quantum Materials Database", "space_group": "P2_12_12_1", "cell": {"a": 5.188, "b": 6.371, "c": 9.299}, "sites": [["Na", "4a", 0.0371, 0.2188, 0.2304], ["H", "4a", 0.0046, 0.7336, 0.779], ["H", "4a", 0.1521, 0.2045, 0.9392], ["H", "4a", 0.1698, 0.8888, 0.9935], ["H", "4a", 0.2036, 0.4557, 0.5926], ["B", "4a", 0.0176, 0.506, 0.9414], ["O", "4a", 0.1012, 0.7009, 0.8705], ["O", "4a", 0.1135, 0.5089, 0.0914], ["O", "4a", 0.1222, 0.3184, 0.8666], ["O", "4a", 0.2317, 0.0082, 0.0544]]}}, "values": {"formation_energy_eV_per_atom": -1.623, "energy_above_hull_meV_per_atom": 0, "cohesive_energy_eV_per_atom": 4.42, "band_gap_eV": 5.94, "gap_is_direct": false, "least_direct_gap_eV": 6.0, "density_g_per_cm3": 2.08, "volume_Å3_per_atom": 8.15, "magnetic_order": "none", "dimensions_of_bonding": 3, "is_polar": false, "nearest_neighbours_Å": {"H–O": 0.97, "B–O": 1.47, "Na–O": 2.32}, "neighbours": {"Na": "5 O at 2.32 to 2.38 Å [NaO₅ square pyramid; 1 more O at 3.15 Å]", "H1": "1 O at 0.98 Å, facing 1 O at 1.73 Å (O–H···O 169°)", "H2 and H3": "1 O at 0.98 Å, facing 1 O at 1.83 Å (O–H···O 169 to 172°)", "H4": "1 O at 0.97 Å, facing 1 O at 2.35 Å (O–H···O 152°)", "B": "4 O (1 at 1.47 and 3 at 1.48 Å)", "O1, O3 and O4": "1 H at 0.98 Å, 1 B at 1.47 to 1.48 Å and 1 Na at 2.36 to 2.38 Å", "O2": "1 H at 0.97 Å, 1 B at 1.48 Å and 2 Na at 2.32 and 2.35 Å"}, "shortest_distances_of_other_pairs_Å": {"Na–Na": 3.3}, "lowest_mixture_of_other_formulas": [{"formula": "Na3B3O4(OH)4", "space_group": "Cc", "share_of_atoms": 0.6, "formation_energy_eV_per_atom": -1.994, "structure_is_from": "the Materials Project"}, {"formula": "H2O", "space_group": "Cmc2_1", "share_of_atoms": 0.4, "formation_energy_eV_per_atom": -1.045, "structure_is_from": "the Materials Project"}], "energy_above_that_mixture_meV_per_atom": -8}, "measured": ["Measured on NaBO2(H2O)2 (triclinic, P-1): density 1.91 g/cm³.", "Measured on NaBO2(H2O)2 (triclinic, P-1): density 1.91 g/cm³ (specific gravity).", "Measured on NaBO2(H2O)2 (triclinic, P-1): density 1.909 g/cm³ (given as specific gravity).", "Measured on NaBO2(H2O)2 (P-1): formation enthalpy -378 kcal/mol, or -1.64 eV/atom (298 K).", "Measured on NaBO2(H2O)2 (P-1): formation enthalpy -378 kcal/mol (298 K).", "Measured on NaBH4O4 (P21/c): volume 8.88 Å³/atom (diffraction)."], "notes_on_the_results": {"notes": ["Through its 5 O, Na shares corners with 2 Na (Na–O–Na 90°) and 5 B. Through its 4 O, B shares corners with 5 Na.", "Another structure of this formula, a measured one (COD 2001564) in space group P2_1/c, lies 2 meV per atom below the crystal, which counts as a tie, and its volume is about 6% larger.", "No moments survive from a start with parallel spins.", "The band gap is indirect, from a point near k = (0.31, 0.03, 0.39) to Γ. The least direct gap lies at Γ. Here k is in the reciprocal axes of the conventional cell."]}, "run_times": {"relaxation_and_ground_state": ["The learned potential PET-MAD, first guess at the structure, which DFT may not use (40 atoms): 14 s on 4 vCPUs (AMD EPYC).", "r²SCAN single point, 2 runs (40 atoms): 14 s (120 k-points) and 16 s (36 k-points, spin-polarised) on 16 vCPUs (AMD EPYC).", "r²SCAN relaxation (40 atoms, 36 k-points, 8 steps): 17 s on 16 vCPUs (AMD EPYC).", "r²SCAN single point with band energies, 2 runs (40 atoms, 36 k-points): 11 s (bands at 14 k-points) and 20 s (bands at 73 k-points) on 16 vCPUs (AMD EPYC).", "Together these used 22 vCPU-minutes."]}}